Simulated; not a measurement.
{"formula": "Ag2HgTcF8", "space_group": "P2/m", "property": "magnetic ground state among collinear orders", "method": {"name": "r²SCAN", "program": "dft", "known_error": "On insulators without a U in our tests, it told rightly whether a magnet has a net moment or is an antiferromagnet in 124 of 135, missed measured ordered moments by 0.4 μB on average, and gave an order to 9 of 22 that really have none. Its competing phases and elements may have used any of our builds. Put on one zero, their energies agreed within 0.13 meV per atom in nine of ten, but about one magnetic run in fifty ended in another state."}, "notes": ["The moments are spins alone, and a site's is that within a sphere whose radius is about 0.4 of its atom's shortest bond. That holds only a third to three quarters of a 4d or 5d ion's spin.", "A label such as F2 counts that element's sites, in the structure's order.", "The values with spin–orbit coupling rest on a further run, with no atom moved and the spins started along c. All the others leave it out."], "caution": "Some of these results are doubtful; see the notes after them.", "values": {"magnetic_order": "antiferromagnetic", "kind_of_order_is_decided_in_this_method": true, "net_moment_μB_per_formula_unit": 0.0, "site_moments_μB": {"Tc": [1.72, -1.72], "F2": [0.07, -0.07], "F3": [0.06, -0.06]}, "with_spin_orbit": {"sizes_of_spin_moments_μB": {"Tc": 1.72}}, "without_it_on_the_same_k_points": {"sizes_of_spin_moments_μB": {"Tc": 1.72}}, "list_of_orders": [{"order": "the ground state's order (spins opposed in all of the Tc–Tc pairs at 4.88 Å, none at 5.27 Å, all at 7.39 Å and none at 7.41 Å)", "energy_meV_per_magnetic_atom": -1.3}, {"order": "spins opposed in all of the Tc–Tc pairs at 4.88 Å, none at 5.27 Å, all at 7.39 Å and all at 7.41 Å", "energy_meV_per_magnetic_atom": -1.1}, {"order": "spins opposed in all of the Tc–Tc pairs at 4.88 Å, all at 5.27 Å, none at 7.39 Å and none at 7.41 Å", "energy_meV_per_magnetic_atom": -0.7}, {"order": "spins opposed in all of the Tc–Tc pairs at 4.88 Å, all at 5.27 Å, none at 7.39 Å and all at 7.41 Å", "energy_meV_per_magnetic_atom": -0.5}, {"order": "parallel spins", "energy_meV_per_magnetic_atom": 0}]}, "structure": {"cell": {"a": 4.881, "b": 7.409, "c": 5.27, "beta": 93.38}, "sites": [["Ag", "2i", 0, 0.2572, 0], ["Hg", "1g", 0.5, 0, 0.5], ["Tc", "1h", 0.5, 0.5, 0.5], ["F", "2m", 0.171, 0, 0.2454], ["F", "2n", 0.1677, 0.5, 0.2791], ["F", "4o", 0.3631, 0.3064, 0.7092]], "relaxed_in": "r²SCAN", "starting_structure": "a calculated one from the Alexandria database"}, "ground_state": {"method": "r²SCAN", "program": "dft", "energy_above_hull_meV_per_atom": 15}, "notes_on_the_results": {"notes": ["By their coarse meshes of k-points, the list's energies can be several meV off.", "Spins are opposed in all of the Tc–Tc pairs at 4.88 Å and in none at 5.27 Å. The spins form alternating (100) layers, 4.9 Å apart.", "This is the lowest state found from nine collinear starts. The list's distances and energies, per Tc, are from rougher runs with fewer k-points, on the structure relaxed from parallel spins. With the full k-points, and relaxed only where that promised a gain, this state lies 1.3 meV per Tc below parallel spins. Relaxing this order promised next to no gain, so its structure is the one to which the parallel start relaxed. The list leaves out further states, from −0.1 up.", "Without a U, the gap in r²SCAN of a compound with moments on an open d shell can be several times too narrow."]}}